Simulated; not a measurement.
{"material": "amorphous Sb₂₅Se₄₄S₃₁", "family": "infrared chalcogenide glasses", "design": {"base": "Se", "second": "S", "second_percent": 31, "third": "Sb", "third_percent": 25, "fourth": null, "fourth_percent": 0}, "nominal_atomic_percent": {"S": 31.0, "Sb": 25.0, "Se": 44.0}, "method": "One cell of this glass. A learned potential (a NEP) made a melt of about 100 atoms at 1400 K. The DFT code then cooled it on r²SCAN+rVV10's own forces, from 1200 to 300 K at 14 K/ps under 0.3 GPa, at Γ, with large-core PAW datasets, a cutoff of 300 eV, a smearing of 0.15 eV, steps of 7 fs and a loose convergence of the electrons. It then relaxed the atoms and the volume at 0 K, with its usual datasets. One cell's values scatter about the glass's. The load was chosen to bring six trial glasses near their measured densities when a learned potential cooled them. So fast a quench leaves more disorder than a real glass has, and the composition may really crystallise or unmix. The DFT code calculated the cells in r²SCAN+rVV10 at Γ, without spin. A cell counts as relaxed if no force is over 0.15 eV/Å. A learned potential proposes how the ions follow a strain or a field, and directions in which it slides are pinned. That can leave one cell's modulus a fifth too high. The moduli are Voigt's averages, an upper bound. Neighbours are counted within 0.4 Å of the sum of their covalent radii but not across four-membered rings, and their means are over the atoms. The mean bond length averages each kind of bond's median. The formation energy is from the elements' crystals, in the same build and at the same cutoff but on their own k-meshes, with no correction. The electrons' responses are plain r²SCAN's. ε∞ and the Born charges are by perturbation theory, on a shifted 2×2×2 mesh. The spectrum is the DFT code's, of independent electrons on a 2×2×2 mesh, with the empty bands raised by HSE06's shift. Tauc's line is fitted where α is 100,000 to 400,000 per cm. The index is at 1550 nm, from that spectrum alone. The index leaves out the defects' absorption, below the Tauc gap or under 0.25 eV in r²SCAN. From that cut up to the foot of the range of Tauc's fit, or to 0.2 eV above the cut if that is higher, ε₂ is capped by a curve of Tauc's form, (1 − cut/E)², which is scaled to meet the spectrum there, so that ε₂ falls to zero with no step. That shape is a choice. The cut, and the share of ε₂ that the cap keeps, are the whole glass's. A nearly gapless cell's index can be a fifth from the others'. In plain r²SCAN this cell's gap is 1.40 eV at Γ, but 1.31 eV on the spectrum's mesh, so a gap at Γ overstates its band gap.", "check_against_measurements": "None of these values has been checked against measurements.", "atoms_in_the_cell": {"S": 30, "Sb": 24, "Se": 43}, "density_g_per_cm3": 4.21, "youngs_modulus_gpa": null, "mean_coordination": 2.289, "mean_bond_length_angstrom": 2.459, "formation_energy_ev_per_atom": -0.077, "static_dielectric_constant": 13.549, "refractive_index": 2.748, "tauc_gap_ev": 1.63, "bulk_modulus_gpa": null, "shear_modulus_gpa": null, "electronic_dielectric_constant": 7.768, "hse06_gap_between_levels_at_gamma_ev": 1.879, "failures": [], "structure_relaxed_by_dft": {"cubic_cell_side_angstrom": 14.214, "positions_angstrom": {"S": [[8.015, 12.943, 7.556], [4.642, 3.163, 13.185], [11.045, 10.641, 5.973], [0.91, 8.334, 8.92], [6.742, 1.949, 10.918], [11.953, 7.827, 10.571], [0.286, 2.408, 8.153], [3.328, 13.751, 4.127], [12.104, 14.055, 12.332], [11.486, 4.531, 9.168], [8.428, 8.558, 5.264], [13.592, 5.005, 0.956], [10.243, 2.741, 11.74], [11.206, 13.314, 3.157], [3.304, 10.978, 11.945], [1.023, 3.417, 12.625], [2.323, 14.154, 13.784], [2.867, 11.002, 7.345], [6.391, 7.717, 2.265], [11.359, 4.214, 12.613], [0.56, 0.016, 0.637], [12.401, 7.12, 6.611], [6.082, 8.745, 11.343], [3.808, 13.24, 0.649], [14.195, 6.137, 6.538], [4.809, 8.843, 5.366], [7.709, 4.325, 8.593], [3.539, 3.493, 9.68], [0.002, 7.565, 3.455], [4.407, 6.463, 8.56]], "Sb": [[6.6, 7.581, 6.628], [9.884, 4.901, 7.394], [2.593, 3.117, 0.321], [5.124, 11.065, 6.363], [12.268, 11.201, 3.891], [9.353, 10.092, 14.102], [2.79, 5.489, 3.599], [0.622, 8.383, 1.142], [4.209, 1.686, 11.193], [12.839, 12.604, 0.016], [1.007, 6.113, 10.022], [8.527, 6.682, 1.718], [1.855, 10.117, 3.954], [11.856, 7.499, 4.194], [2.098, 13.341, 7.577], [10.185, 6.102, 10.573], [5.103, 3.603, 6.358], [7.226, 9.709, 3.416], [8.798, 1.559, 13.413], [4.187, 8.691, 9.722], [13.13, 2.945, 13.852], [13.011, 0.498, 4.059], [4.843, 5.297, 10.691], [4.635, 0.733, 2.352]], "Se": [[2.882, 6.729, 11.747], [4.015, 11.683, 3.722], [3.553, 9.894, 13.781], [4.956, 12.593, 11.876], [12.323, 9.136, 0.122], [0.788, 12.624, 9.723], [0.866, 10.935, 1.703], [13.554, 7.0, 11.849], [0.79, 0.521, 10.786], [9.692, 9.761, 2.441], [8.864, 7.6, 13.534], [2.212, 2.854, 3.704], [8.015, 3.061, 2.25], [5.348, 5.155, 4.316], [6.824, 13.577, 2.847], [5.427, 8.295, 13.388], [13.14, 3.08, 6.573], [2.614, 2.894, 6.022], [3.153, 8.395, 2.482], [10.033, 2.07, 1.421], [7.779, 13.018, 0.807], [12.234, 11.586, 7.658], [1.464, 7.739, 6.855], [3.075, 5.574, 1.025], [8.364, 1.675, 5.458], [0.002, 12.592, 5.031], [9.961, 13.549, 12.557], [7.386, 4.628, 0.619], [9.316, 7.261, 8.308], [6.833, 10.883, 0.199], [6.44, 9.581, 8.371], [4.37, 0.095, 8.487], [13.442, 10.539, 12.796], [13.232, 1.77, 9.928], [8.981, 13.607, 5.704], [6.005, 1.362, 5.241], [11.706, 1.237, 6.175], [9.361, 13.263, 9.29], [11.545, 5.539, 1.57], [11.445, 4.963, 3.86], [7.366, 2.11, 8.812], [10.656, 11.291, 9.339], [5.533, 12.583, 9.655]]}}, "notes_on_the_results": {"why_null": "Values of youngs_modulus_gpa, bulk_modulus_gpa and shear_modulus_gpa that aren't known to be sound are left out."}, "run_times": ["melt and quench on a learned NEP in LAMMPS, and an anneal on PET-MAD-S 1.6, of which only 4 hot melts are used here, 6 runs (97 to 103 atoms): 915 to 1,044 s each on 4 vCPUs (AMD EPYC, Intel Xeon).", "r²SCAN+rVV10 dynamics in the DFT code, for one of a quench's four stages, 16 runs (97 to 103 atoms): 238 to 425 s each on one H100.", "r²SCAN+rVV10 relaxation, 4 runs (97 to 103 atoms): 343 to 368 s each on 8 vCPUs (Intel Xeon).", "r²SCAN optical spectrum and HSE06 levels in the DFT code, 4 runs (97 to 103 atoms): 138 to 670 s each on 16 vCPUs (AMD EPYC, Intel Xeon).", "r²SCAN+rVV10 elastic constants in the DFT code, with the ions' moves proposed by the learned potential PET-MAD-S 1.6, 4 runs (97 to 103 atoms): 244 to 419 s each on 16 vCPUs (AMD EPYC, Intel Xeon).", "r²SCAN response to a field in the DFT code, 4 runs (97 to 103 atoms): 18 to 25 s each on one H100.", "r²SCAN+rVV10 force constants in the DFT code, along moves proposed by the learned potential PET-MAD-S 1.6, 4 runs (97 to 103 atoms): 181 to 238 s each on 16 vCPUs (AMD EPYC)."]}